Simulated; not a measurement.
{"formula": "FeAl2S4", "space_group": "Fd-3m", "property": "relaxed structure and formation energy", "method": {"name": "r²SCAN", "program": "dft", "known_error": "On compounds other than oxides and halides in our tests, it missed measured formation enthalpies by 0.06 eV per atom and volumes by 1.6% on average. Its competing phases and elements may have used any of our builds. Put on one zero, their energies agreed within 0.13 meV per atom in nine of ten, but about one magnetic run in fifty ended in another state."}, "notes": ["A learned potential took the relaxation's first steps, and DFT finished it. No distortion of lower symmetry was looked for, except any that an order of spins or orbitals brings, so the crystal may be unstable against one.", "The hull is built from a list of measured and predicted phases of these elements, in the same method. Most of those were relaxed by a learned potential and then loosely by DFT, which in a few left the potential's cell as it was.", "In our tests the cohesive energies of 22 transition metals missed by 0.4 eV per atom on average, and a compound carries its elements' errors in proportion.", "Its gap is called direct or indirect in the zone of the magnetic cell, which is twice as large as the crystal's primitive cell and folds its bands.", "r²SCAN can choose the wrong magnetic order, or give one to a crystal that really has none."], "caution": "Some of these results are doubtful; see the notes after them.", "structure": {"origin_choice": 2, "cell": {"a": 10.025}, "sites": [["Fe", "8a", 0.125, 0.125, 0.125], ["Al", "16d", 0.5, 0.5, 0.5], ["S", "32e", 0.2591, 0.2591, 0.2591]], "relaxed_in": "r²SCAN", "before_relaxation": {"source": "a guess, made by putting other elements into another crystal's structure, and relaxing or resizing it with learned potentials", "space_group": "Fd-3m", "origin_choice": 2, "cell": {"a": 10.033}, "sites": [["Fe", "8a", 0.125, 0.125, 0.125], ["Al", "16d", 0.5, 0.5, 0.5], ["S", "32e", 0.2589, 0.2589, 0.2589]]}}, "values": {"formation_energy_eV_per_atom": -1.048, "energy_above_hull_meV_per_atom": 0, "cohesive_energy_eV_per_atom": 4.43, "band_gap_eV": 0.59, "gap_is_direct": false, "least_direct_gap_eV": 0.64, "density_g_per_cm3": 3.14, "volume_Å3_per_atom": 17.99, "magnetic_order": "antiferromagnetic", "kind_of_order_is_decided_in_this_method": true, "net_moment_μB_per_formula_unit": 0.0, "dimensions_of_bonding": 3, "is_polar": false, "nearest_neighbours_Å": {"Fe–S": 2.33, "Al–S": 2.42}, "neighbours": {"Fe": "4 S at 2.33 Å [FeS₄ tetrahedron]", "Al": "6 S at 2.42 Å [AlS₆ octahedron, angles 86 to 94°]", "S": "1 Fe at 2.33 Å and 3 Al at 2.42 Å"}, "shortest_distances_of_other_pairs_Å": {"Al–Al": 3.54}, "lowest_mixture_of_other_formulas": [{"formula": "Al2S3", "space_group": "I4_1/amd", "share_of_atoms": 0.714, "formation_energy_eV_per_atom": -1.244, "structure_is_from": "the Materials Project"}, {"formula": "FeS", "space_group": "P4/nmm", "share_of_atoms": 0.286, "formation_energy_eV_per_atom": -0.55, "structure_is_from": "the Materials Project"}], "energy_above_that_mixture_meV_per_atom": -3}, "notes_on_the_results": {"notes": ["Through its 4 S, Fe shares corners with 12 Al. Through its 6 S, Al shares edges with 6 Al, and corners with 6 Fe.", "The formation energy is relative to ferromagnetic bcc Fe, fcc Al and orthorhombic S₈.", "Learned potentials relaxed some other structures of this formula and put them higher, and DFT didn't calculate them. The nearest are in space groups R-3m and R3m, and are estimated to lie about 65 and 90 meV per atom higher.", "The relaxed crystal is itself among the listed phases, one built by analogy with a form of MnAl₂S₄.", "In its magnetic order, a distortion strains the crystal by up to 0.5%, which is averaged out in the structure that is given.", "Without a U, the gap in r²SCAN of a compound with moments on an open d shell can be several times too narrow.", "The search for the ground state also went on from the structure and moments of another calculation of this crystal, which had ended lower than its usual starts, and whose times aren't counted here."]}, "run_times": {"relaxation_and_ground_state": ["The learned potential PET-OMat, first guess at the structure, which DFT may not use (14 atoms): 7 s on 4 vCPUs (AMD EPYC).", "r²SCAN single point, 9 runs (14 atoms, spin-polarised): from 11 s (4×4×4 k-mesh, light settings) to 24 s (7×7×7 k-mesh) on 4 vCPUs (AMD EPYC), summing to 2.3 min.", "r²SCAN single point, 2 runs (28 atoms, 108 k-points, spin-polarised, light settings): 10 to 12 s each on 16 vCPUs (AMD EPYC).", "r²SCAN relaxation (14 atoms, 6×6×6 k-mesh, spin-polarised, 5 steps): 38 s on 16 vCPUs (AMD EPYC).", "r²SCAN single point, 5 runs (14 atoms, light settings): from 7 s (6×6×6 k-mesh) to 17 s (4×4×4 k-mesh, spin-polarised) on 4 vCPUs (AMD EPYC), summing to 62 s.", "r²SCAN single point, 5 runs (28 atoms, spin-polarised): from 13 s to 22 s (both of those: 108 k-points, light settings) on 16 vCPUs (AMD EPYC), summing to 81 s.", "r²SCAN relaxation, 4 runs (spin-polarised): from 9 s (14 atoms, 144 k-points, 2 steps) to 21 s (28 atoms, 72 k-points, 4 steps) on 16 vCPUs (AMD EPYC), summing to 55 s.", "r²SCAN single point, 2 runs (28 atoms, 72 k-points, spin-polarised): 51 s to 6.8 min each on 4 vCPUs (Intel Xeon).", "r²SCAN relaxation, 3 runs (28 atoms, spin-polarised): from 97 s (72 k-points, 4 steps) to 3.5 min (36 k-points, 6 steps) on 16 vCPUs (Intel Xeon), summing to 8.2 min.", "r²SCAN relaxation (28 atoms, 36 k-points, spin-polarised, 6 steps): 3.6 min on 4 vCPUs (Intel Xeon).", "r²SCAN single point with band energies (28 atoms, 72 k-points, bands at 102 k-points, spin-polarised): 3.1 min on 16 vCPUs (Intel Xeon).", "r²SCAN single point with band energies, 2 runs (28 atoms, 72 k-points, spin-polarised): 4.4 min (bands at 29 k-points) and 5.4 min (bands at 22 k-points) on 4 vCPUs (Intel Xeon).", "Together these used 5.5 vCPU-hours."]}}